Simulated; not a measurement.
{"material": "Im-3m Ta(110) on Cmcm BaCu₄S₃(021)", "family": "metals on semiconductors and insulators", "design": {"substrate": "BaCu4S3", "film": "Ta", "fit": 1}, "method": "One abrupt interface between two stoichiometric slabs in vacuum, at 0 K, with the film strained to the substrate. Indices are on the axes of each space group's standard setting. Each crystal was relaxed beforehand in r²SCAN+rVV10 in VASP. The learned potential PET-MAD ranked its faces and endings, and with D3 chose the arrangement, and but for magnetic metals and some other magnets set the film's thinning and inner displacements and each slab's far face, which DFT holds as they are. r²SCAN+rVV10 in our DFT code (PAW, 480 eV, dipole correction) relaxed up to 6 Å on each side of the interface, and the same atoms of each slab alone, for up to three pairs of endings. The values are those of the pair with the highest work of separation less the cost of its two cuts, which is the potential's less what the bare slabs gain in DFT. Band edges are those of the unstrained bulk crystals in HSE06, plus any spin–orbit shift from r²SCAN in VASP, lined up by the atoms' potentials in each slab's middle, and followed to the interface along any field there.", "check_against_measurements": {"summary": "The barriers were compared with published measurements on 249 pairs, whatever face was measured and with a pair's two barriers related by its measured gap, and were 0.45 eV off for electrons and 0.53 for holes (root mean square), with the largest misses on wide gaps. Their differences between two substrates under one metal beat predicting none, though for electrons only narrowly without the gaps of over 5 eV, but those between two metals on one substrate didn't: they were 0.44 eV off against 0.38, though 70% of those measured at 0.2 eV or more had the right sign. The works were compared with those of 62 pairs, mostly from liquid drops on ceramics or glass and then raised by 28% (the median by which the solid metals' calculated surface energies exceed their liquids' measured surface tensions), and were 0.76 J/m² too high on average, most of all on nitrides, SiC and diamond, and their differences were worse than predicting none (1.04 against 0.54 J/m²). The dipole is unchecked. Where two metals' barriers were calculated to differ by 0.65 eV or more, the measured difference was typically a third of that, so a ranking of metals is the calculation's, and may not hold in real contacts. The 25 electron barriers that were calculated at 0.6 eV or less, with 1.5 eV or more for holes, were 0.5 eV too low on average. About a fifth of the library was added after this comparison: most of its magnets, ordered alloys and semimetals, every crystal of over 24 atoms, and those with Pr, Nd or a noble gas. Eleven electron barriers with those metals, seven of them Cr's, were then 0.77 eV off, or 0.43 without Cr on BN, which was 2.2 eV too low. Three more were stopped unfinished.", "properties": {"electron barrier": {"bar": "missed, with an error in a change of substrate of 0.63 eV, against a bar of 0.40 and 1.31 for predicting no change", "least_change_taken_as_resolved": "0.65 eV"}, "hole barrier": {"bar": "missed, with an error in a change of substrate of 0.80 eV, against a bar of 0.40 and 1.71 for predicting no change", "least_change_taken_as_resolved": "0.8 eV"}}, "failed": {"a barrier's change between two metals on one substrate": "an error of 0.44 eV, against a bar of 0.40 and 0.38 for predicting no change", "work of separation": "an error in a change of 1.04 J/m², against a bar of 0.45 and 0.54 for predicting no change"}}, "known_limit": "Against measurements of liquid metals on crystals with a gap, this method's works of separation did worse than predicting no change. They are those of ideal, clean faces, and can be many times the measured ones, above all on diamond, SiC and nitrides. Our DFT code often warns that a k-mesh, which is shifted off Γ, lacks the crystal's symmetry. For 107 bulk crystals with that warning, the HSE06 gaps were within 0.1 eV of VASP's. Its effect on the slabs is untested.", "warnings": ["Nothing tests how far the two crystals would react in time, or whether this interface could be grown. Other faces, endings or oxygen contents can give very different values."], "caution": "Some of these results are doubtful; see the notes after them.", "substrate": {"formula": "BaCu4S3", "space_group": "Cmcm", "lattice_lengths_A": [3.927, 14.27, 10.082], "face": "(021)", "cells_in_the_ending": 1, "outer_planes_before_relaxing": "CuS, BaCuS at 0.7 Å, Cu₂S at 1.4 Å, Cu₂S at 3.0 Å", "on_the_relaxed_bare_face": "each element's outermost atom lies at a depth of 0.0 Å for S, 0.2 Å for Cu and 0.9 Å for Ba", "hse06_gap_eV": 0.87, "r2scan_rvv10_gap_without_spin_orbit_coupling_eV": 0.17, "spin_orbit_coupling_included": true, "bare_ionisation_energy_eV": 4.8, "bare_electron_affinity_eV": 3.93}, "film": {"formula": "Ta", "space_group": "Im-3m", "lattice_lengths_A": [3.294, 3.294, 3.294], "face": "(110)", "cells_in_the_ending": 1, "outer_planes_before_relaxing": "Ta, Ta at 2.3 Å", "note": "The lattice lengths are the unstrained crystal's, and the bare levels the strained film's.", "bare_work_function_eV": 4.98}, "fit": "13 cells of Ta(110) on 2 of BaCu₄S₃(021), with [1-12] along [100], in 97.0 Å² and 193 atoms; the film is strained by +1.6% and −4.3% in the plane and +1.3% along its normal", "values": {"electron_barrier_eV": -0.15, "hole_barrier_eV": 1.02, "work_of_separation_J_per_m2": 2.97, "shortest_distance_across_A": 2.4, "interface_dipole_eV": 1.2}, "standard_errors": {"electron_barrier_eV": 0.2, "hole_barrier_eV": 0.2, "interface_dipole_eV": 0.2}, "definitions": {"electron_barrier_eV": "The substrate's conduction edge less the Fermi level.", "hole_barrier_eV": "The Fermi level less the substrate's valence edge.", "work_of_separation_J_per_m2": "The energy to part the interface into two relaxed slabs, with the film still strained.", "shortest_distance_across_A": "The shortest distance between an atom of the substrate and one of the film.", "interface_dipole_eV": "How far joining raises the film's levels against the substrate's, from where a common vacuum level puts them.", "standard_errors": "Rough allowances for tied endings, a field in a slab, charge in r²SCAN's bands or a semimetal's gap on the k-mesh. They aren't statistical, and leave out the method's own error."}, "search": ["the learned potential PET-MAD, with D3's dispersion, relaxed 32 placings of 2 pairs of endings, and has a work of separation of 3.11 J/m² for this one", "BaCu₄S₃ ends, before relaxing and in one cell of its face, in CuS, BaCuS at 0.7 Å, Cu₂S at 1.4 Å, Cu₂S at 3.0 Å"], "other_endings": ["in the same DFT with BaCu₄S₃ ending in Cu₂S, BaCuS at 0.8 Å, CuS at 1.4 Å, CuS at 2.9 Å, which ranks 0.32 J/m² behind: electron barrier 0.17 eV, hole barrier 0.70 eV, dipole +0.78 eV and work of separation 2.69 J/m², with a bare ionisation energy of 4.90 eV for BaCu₄S₃ and Ta–S nearest across (its joined cell's furthest atom, of Cu, moved 2.29 Å; less sure, for a field in a slab, states deep in a bare slab's gap, a rearranged joined cell, a rearranged bare slab and the start of a reaction or of mixing)"], "bonding": "shortest distance across 2.40 Å (Ta–S, the film's atom first); contacts within 1.17 times their covalent radii and 0.7 Å of both atoms' shortest: Ta–S 14.4 per nm² at 2.40–2.96 Å, Ta–Cu 23.7 per nm² at 2.61–3.14 Å", "structure": {"cell_A": [[-7.854, 0.0, 0.0], [1.964, -12.352, 0.0], [0.0, 0.0, 48.0]], "symbols": "Cu S Cu S Ba Cu S Cu Cu S Cu Ba S Cu S Cu Cu S Cu S Ba Cu S Cu Cu S Cu Ba S Cu S Cu Cu S Cu S Ba Cu S Cu Cu S Cu Ba S Cu S Cu Cu S Cu S Ba Cu S Cu Cu S Cu Ba S Cu S Cu Cu S Cu S Ba Cu S Cu Cu S Cu Ba S Cu S Cu Cu S Cu S Ba Cu S Cu Cu S Cu Ba S Cu S Cu Cu S Cu S Ba Cu S Cu Cu S Cu Ba S Cu S Cu Cu S Cu S Ba Cu S Cu Cu S Cu Ba S Cu S Cu Ta Ta Ta Ta Ta Ta Ta Ta Ta Ta Ta Ta Ta Ta Ta Ta Ta Ta Ta Ta Ta Ta Ta Ta Ta Ta Ta Ta Ta Ta Ta Ta Ta Ta Ta Ta Ta Ta Ta Ta Ta Ta Ta Ta Ta Ta Ta Ta Ta Ta Ta Ta Ta Ta Ta Ta Ta Ta Ta Ta Ta Ta Ta Ta Ta", "substrate_atoms": 128, "positions_from_the_learned_potential_A": [[-0.01, -4.7, 7.83], [0.01, -9.17, 7.41], [-5.9, -3.23, 7.9], [-0.01, -2.31, 7.48], [-0.0, -12.29, 8.29], [-5.88, -9.18, 8.4], [-5.9, -5.6, 8.58], [-0.0, -7.16, 8.41], [0.01, -9.16, 9.98], [-5.89, -10.81, 10.3], [-5.89, -7.22, 10.29], [-0.0, -4.16, 11.01], [-5.9, -1.73, 10.9], [-0.01, -0.61, 11.18], [-0.0, -7.44, 11.42], [-0.01, -11.14, 11.61], [-5.89, -1.07, 13.07], [-5.89, -4.95, 13.21], [-5.89, -11.78, 13.56], [0.0, -10.71, 13.81], [-5.89, -8.22, 13.84], [0.0, -5.08, 14.31], [-0.0, -1.59, 14.48], [-5.89, -3.1, 14.5], [-5.89, -5.16, 16.02], [0.0, -6.66, 16.04], [-0.0, -3.18, 16.22], [-5.89, -0.04, 16.68], [-5.89, -9.9, 16.72], [0.0, -8.83, 16.96], [-5.89, -3.31, 17.31], [-5.89, -7.19, 17.45], [-5.89, -9.3, 18.89], [0.0, -0.83, 19.04], [-0.0, -7.66, 19.39], [-5.89, -6.59, 19.63], [-0.0, -4.1, 19.67], [-5.89, -0.96, 20.13], [-0.0, -9.82, 20.3], [-5.89, -11.33, 20.33], [0.0, -1.04, 21.84], [-5.89, -2.54, 21.87], [-0.0, -11.41, 22.04], [-5.89, -8.27, 22.5], [0.0, -5.78, 22.54], [-5.89, -4.71, 22.79], [-5.89, -11.54, 23.13], [0.0, -3.06, 23.28], [0.18, -5.41, 24.77], [-0.18, -8.84, 25.06], [-5.9, -3.55, 25.15], [0.02, -2.3, 25.34], [0.02, -12.31, 25.3], [-6.14, -9.22, 26.21], [-6.13, -5.6, 26.57], [0.13, -7.27, 27.08], [0.88, -8.91, 29.08], [-5.86, -10.82, 27.71], [-6.52, -6.43, 29.08], [0.35, -3.32, 28.06], [-6.15, -0.92, 29.4], [0.45, -11.44, 29.26], [-1.38, -5.08, 29.68], [-1.92, -10.41, 29.3], [-3.93, -4.7, 7.83], [-3.92, -9.17, 7.41], [-1.97, -3.23, 7.9], [-3.93, -2.31, 7.48], [-3.93, -12.29, 8.29], [-1.96, -9.18, 8.4], [-1.97, -5.6, 8.58], [-3.93, -7.16, 8.41], [-3.92, -9.16, 9.98], [-1.97, -10.81, 10.3], [-1.96, -7.22, 10.29], [-3.93, -4.16, 11.01], [-1.97, -1.73, 10.9], [-3.93, -0.61, 11.18], [-3.93, -7.44, 11.42], [-3.94, -11.14, 11.61], [-1.96, -1.07, 13.07], [-1.96, -4.95, 13.21], [-1.96, -11.78, 13.56], [-3.93, -10.71, 13.81], [-1.96, -8.22, 13.84], [-3.93, -5.08, 14.31], [-3.93, -1.59, 14.48], [-1.96, -3.1, 14.5], [-1.96, -5.16, 16.02], [-3.93, -6.66, 16.04], [-3.93, -3.18, 16.22], [-1.96, -0.04, 16.68], [-1.96, -9.9, 16.72], [-3.93, -8.83, 16.96], [-1.96, -3.31, 17.31], [-1.96, -7.19, 17.45], [-1.96, -9.3, 18.89], [-3.93, -0.83, 19.04], [-3.93, -7.66, 19.39], [-1.96, -6.59, 19.63], [-3.93, -4.1, 19.67], [-1.96, -0.96, 20.13], [-3.93, -9.82, 20.3], [-1.96, -11.33, 20.33], [-3.93, -1.04, 21.84], [-1.96, -2.54, 21.87], [-3.93, -11.41, 22.04], [-1.96, -8.27, 22.5], [-3.93, -5.78, 22.54], [-1.96, -4.71, 22.79], [-1.96, -11.54, 23.13], [-3.93, -3.06, 23.28], [-3.25, -5.68, 24.64], [-3.99, -8.93, 25.09], [-1.94, -3.47, 25.16], [-3.97, -2.43, 25.45], [-3.98, -12.18, 25.43], [-0.79, -9.49, 27.24], [-1.72, -5.57, 26.23], [-2.22, -7.79, 25.93], [-4.8, -7.15, 25.95], [-1.87, -11.46, 27.37], [-1.42, -7.96, 29.1], [-3.75, -4.19, 27.96], [-1.83, -1.68, 29.37], [-3.89, -0.63, 29.08], [-4.09, -7.0, 29.48], [-4.42, -9.91, 29.23], [-5.25, -2.23, 40.59], [-6.61, -3.17, 38.36], [-5.25, -2.22, 35.97], [-6.58, -3.15, 33.66], [-5.25, -2.29, 31.29], [-5.4, -5.08, 40.59], [-6.76, -6.02, 38.36], [-5.4, -5.07, 35.97], [-6.74, -6.02, 33.59], [-5.33, -5.09, 31.26], [-0.11, -4.13, 40.59], [-1.47, -5.07, 38.36], [-0.12, -4.12, 35.97], [-1.44, -5.06, 33.64], [0.01, -4.12, 31.44], [-2.68, -3.18, 40.59], [-4.04, -4.12, 38.36], [-2.68, -3.17, 35.97], [-4.03, -4.13, 33.59], [-2.66, -3.17, 31.24], [-5.55, -7.93, 40.59], [0.94, -8.87, 38.36], [-5.55, -7.92, 35.97], [0.94, -8.87, 33.61], [-5.56, -7.94, 31.23], [-0.27, -6.98, 40.59], [-1.63, -7.92, 38.36], [-0.27, -6.97, 35.97], [-1.62, -7.91, 33.59], [-0.2, -6.95, 31.23], [-2.83, -6.03, 40.59], [-4.19, -6.97, 38.36], [-2.83, -6.02, 35.97], [-4.21, -7.0, 33.61], [-2.8, -6.05, 31.35], [-5.7, -10.78, 40.59], [0.79, -11.72, 38.36], [-5.7, -10.77, 35.97], [0.78, -11.71, 33.62], [-5.8, -10.74, 31.31], [-0.42, -9.83, 40.59], [-1.78, -10.77, 38.36], [-0.42, -9.82, 35.97], [-1.8, -10.77, 33.6], [-0.46, -9.75, 31.32], [-2.98, -8.88, 40.59], [-4.34, -9.82, 38.36], [-2.99, -8.87, 35.97], [-4.36, -9.83, 33.58], [-3.01, -8.86, 31.24], [0.04, -1.28, 40.59], [-1.32, -2.22, 38.36], [0.04, -1.27, 35.97], [-1.33, -2.21, 33.57], [-0.02, -1.26, 31.19], [-2.53, -0.33, 40.59], [-3.89, -1.27, 38.36], [-2.53, -0.32, 35.97], [-3.91, -1.28, 33.61], [-2.61, -0.24, 31.39], [-3.14, -11.73, 40.59], [-6.46, -0.32, 38.36], [-3.14, -11.72, 35.97], [-6.47, -0.32, 33.55], [-3.23, -11.69, 31.22]], "relaxed_positions_A": [[-0.01, -4.7, 7.83], [0.01, -9.17, 7.41], [-5.9, -3.23, 7.9], [-0.01, -2.31, 7.48], [-0.0, -12.29, 8.29], [-5.88, -9.18, 8.4], [-5.9, -5.6, 8.58], [-0.0, -7.16, 8.41], [0.01, -9.16, 9.98], [-5.89, -10.81, 10.3], [-5.89, -7.22, 10.29], [-0.0, -4.16, 11.01], [-5.9, -1.73, 10.9], [-0.01, -0.61, 11.18], [-0.0, -7.44, 11.42], [-0.01, -11.14, 11.61], [-5.89, -1.07, 13.07], [-5.89, -4.95, 13.21], [-5.89, -11.78, 13.56], [0.0, -10.71, 13.81], [-5.89, -8.22, 13.84], [0.0, -5.08, 14.31], [0.0, -1.59, 14.48], [-5.89, -3.1, 14.5], [-5.89, -5.16, 16.02], [0.0, -6.66, 16.04], [0.0, -3.18, 16.22], [-5.89, -0.04, 16.68], [-5.89, -9.9, 16.72], [0.0, -8.83, 16.96], [-5.89, -3.31, 17.31], [-5.89, -7.19, 17.45], [-5.89, -9.3, 18.89], [0.0, -0.83, 19.04], [0.0, -7.66, 19.39], [-5.89, -6.59, 19.63], [0.0, -4.1, 19.67], [-5.89, -0.96, 20.13], [0.0, -9.82, 20.3], [-5.89, -11.33, 20.33], [0.0, -1.04, 21.84], [-5.89, -2.54, 21.87], [0.0, -11.41, 22.04], [-5.89, -8.27, 22.5], [0.0, -5.78, 22.54], [-5.89, -4.71, 22.79], [-5.89, -11.54, 23.13], [0.0, -3.06, 23.28], [0.23, -5.39, 24.75], [-0.21, -8.84, 25.01], [-5.88, -3.56, 25.15], [0.04, -2.26, 25.33], [0.04, -12.27, 25.34], [-6.22, -9.18, 26.22], [-6.12, -5.61, 26.52], [0.11, -7.19, 27.18], [0.82, -8.88, 29.15], [-5.87, -10.77, 27.7], [-6.51, -6.4, 29.21], [0.32, -3.32, 28.06], [-6.17, -0.93, 29.43], [0.46, -11.43, 29.26], [-1.36, -5.09, 29.72], [-1.92, -10.39, 29.33], [-3.93, -4.7, 7.83], [-3.92, -9.17, 7.41], [-1.97, -3.23, 7.9], [-3.93, -2.31, 7.48], [-3.93, -12.29, 8.29], [-1.96, -9.18, 8.4], [-1.97, -5.6, 8.58], [-3.93, -7.16, 8.41], [-3.92, -9.16, 9.98], [-1.97, -10.81, 10.3], [-1.96, -7.22, 10.29], [-3.93, -4.16, 11.01], [-1.97, -1.73, 10.9], [-3.93, -0.61, 11.18], [-3.93, -7.44, 11.42], [-3.94, -11.14, 11.61], [-1.96, -1.07, 13.07], [-1.96, -4.95, 13.21], [-1.96, -11.78, 13.56], [-3.93, -10.71, 13.81], [-1.96, -8.22, 13.84], [-3.93, -5.08, 14.31], [-3.93, -1.59, 14.48], [-1.96, -3.1, 14.5], [-1.96, -5.16, 16.02], [-3.93, -6.66, 16.04], [-3.93, -3.18, 16.22], [-1.96, -0.04, 16.68], [-1.96, -9.9, 16.72], [-3.93, -8.83, 16.96], [-1.96, -3.31, 17.31], [-1.96, -7.19, 17.45], [-1.96, -9.3, 18.89], [-3.93, -0.83, 19.04], [-3.93, -7.66, 19.39], [-1.96, -6.59, 19.63], [-3.93, -4.1, 19.67], [-1.96, -0.96, 20.13], [-3.93, -9.82, 20.3], [-1.96, -11.33, 20.33], [-3.93, -1.04, 21.84], [-1.96, -2.54, 21.87], [-3.93, -11.41, 22.04], [-1.96, -8.27, 22.5], [-3.93, -5.78, 22.54], [-1.96, -4.71, 22.79], [-1.96, -11.54, 23.13], [-3.93, -3.06, 23.28], [-3.24, -5.65, 24.65], [-3.99, -8.94, 25.05], [-1.93, -3.45, 25.13], [-3.96, -2.41, 25.45], [-3.96, -12.13, 25.5], [-0.81, -9.4, 27.25], [-1.66, -5.53, 26.19], [-2.23, -7.75, 25.9], [-4.77, -7.16, 25.93], [-1.83, -11.43, 27.41], [-1.48, -7.92, 29.17], [-3.77, -4.24, 27.98], [-1.87, -1.69, 29.42], [-3.92, -0.61, 29.13], [-4.07, -7.07, 29.49], [-4.46, -9.87, 29.27], [-5.25, -2.24, 40.64], [-6.61, -3.19, 38.41], [-5.25, -2.24, 36.02], [-6.58, -3.17, 33.73], [-5.26, -2.3, 31.32], [-5.4, -5.09, 40.64], [-6.76, -6.04, 38.41], [-5.4, -5.09, 36.02], [-6.72, -6.04, 33.66], [-5.29, -5.09, 31.32], [-0.11, -4.14, 40.64], [-1.48, -5.09, 38.41], [-0.12, -4.14, 36.02], [-1.44, -5.07, 33.71], [0.05, -4.14, 31.48], [-2.68, -3.19, 40.64], [-4.04, -4.14, 38.41], [-2.68, -3.19, 36.02], [-4.02, -4.15, 33.67], [-2.65, -3.22, 31.29], [-5.55, -7.94, 40.64], [0.94, -8.89, 38.41], [-5.55, -7.94, 36.02], [0.94, -8.89, 33.67], [-5.53, -7.97, 31.31], [-0.27, -6.99, 40.64], [-1.63, -7.94, 38.41], [-0.27, -6.99, 36.02], [-1.61, -7.92, 33.67], [-0.18, -7.0, 31.32], [-2.83, -6.04, 40.64], [-4.19, -6.99, 38.41], [-2.83, -6.04, 36.02], [-4.18, -7.02, 33.71], [-2.79, -6.08, 31.38], [-5.7, -10.79, 40.64], [0.79, -11.74, 38.41], [-5.7, -10.79, 36.02], [0.77, -11.73, 33.68], [-5.8, -10.77, 31.34], [-0.42, -9.84, 40.64], [-1.78, -10.79, 38.41], [-0.42, -9.84, 36.02], [-1.82, -10.78, 33.66], [-0.44, -9.78, 31.39], [-2.98, -8.89, 40.64], [-4.34, -9.84, 38.41], [-2.99, -8.89, 36.02], [-4.37, -9.87, 33.67], [-2.99, -8.9, 31.3], [0.04, -1.29, 40.64], [-1.32, -2.24, 38.41], [0.04, -1.29, 36.02], [-1.33, -2.23, 33.63], [-0.03, -1.28, 31.24], [-2.53, -0.34, 40.64], [-3.89, -1.29, 38.41], [-2.53, -0.34, 36.02], [-3.92, -1.3, 33.68], [-2.63, -0.24, 31.41], [-3.14, -11.74, 40.64], [-6.46, -0.34, 38.41], [-3.14, -11.74, 36.02], [-6.48, -0.35, 33.64], [-3.25, -11.72, 31.28]], "largest_force_eV_per_A": 0.033}, "notes_on_the_results": {"warnings": ["The Fermi level has reached r²SCAN's own conduction band, whose carriers hold it back, so the barriers are less sure. The edges are read just behind the relaxed atoms.", "A negative barrier's size isn't reliable, since the edges were corrected after the charge had settled, and the k-mesh misses the band's extremum. It means that there is little or no barrier, and that the other is about the gap.", "The joined cell has rearranged, moving an atom of Cu in BaCu₄S₃ by 2.9 Å, and another search could end elsewhere.", "The crystals have begun to react or mix, and the values include that. These atoms have lost at least half of their shortest bonds to their own crystal, and are bonded to the other: 2 S of BaCu₄S₃ (from Cu to Ta).", "Alone, the slab of BaCu₄S₃ has rearranged, moving an atom of Cu by 1.4 Å. Its bare levels are that slab's, and the work is measured against it.", "The calculated cell of BaCu₄S₃ differs in shape from its measured one by over 5%, so the fit and the strains may not be the real crystal's."]}, "run_times": ["structure search with the learned potential PET-MAD and D3 (193 atoms): 538 s on 16 vCPUs (AMD EPYC).", "r²SCAN+rVV10 potentials and edges of a bulk crystal in our DFT code (16 atoms): 7 s on 16 vCPUs (AMD EPYC).", "HSE06 band edges of a bulk crystal in our DFT code (16 atoms): 11 s on 16 vCPUs (AMD EPYC).", "r²SCAN+rVV10 relaxation of a slab in our DFT code, 5 runs (65 to 193 atoms): 78 to 934 s each on 16 vCPUs (AMD EPYC).", "r²SCAN+rVV10 single point of a slab in our DFT code, 2 runs (193 atoms): 591 to 1,164 s each on 60 vCPUs (AMD EPYC, Intel Xeon).", "r²SCAN+rVV10 single point of a slab in our DFT code, 3 runs (65 to 128 atoms): 77 to 312 s each on 16 vCPUs (AMD EPYC)."]}